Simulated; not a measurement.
{"material": "Au₈Al₃ with Bi on 4 of 12 Al sites", "family": "alloyed compounds of solder joints and wire bonds", "design": {"compound": "Au8Al3", "pad_additive": "none", "pad_percent": 20, "solder_additive": "Bi", "solder_percent": 30}, "formula": "Au8Al2Bi", "started_from": "a structure of the plain compound from a list of calculated crystals, which a learned potential may have relaxed", "space_group_of_that_start": "R-3c", "method": "r²SCAN, at 0 K, with the cell and atoms relaxed and without spin–orbit coupling. Most runs of bands are", "check_against_measurements": {"summary": "For plain compounds the change of volume passed its check against diffraction, where differences between two missed by 1.6 percentage points (root mean square, 106 crystals), or 2.1 for those of Fe and Co (19). So did an additive's effect on it in alloys without Fe or Co, missing by 0.8 in 10 series. The heat was compared with calorimetry on 52 crystals, and on 11 additions, whose effects it missed by 3.7 kJ for each mole of atoms, against a bar of 2.5, and the energy above rivals is unchecked.", "properties": {"change of volume": {"bar": "missed, with an error in an additive's effect of 1.01 percentage points in alloys with Fe or Co, the only ones that missed, against a bar of 1 and 1.7 for predicting no change", "least_change_taken_as_resolved": "2.2 percentage points"}, "heat of reaction": {"bar": "missed, with an error in a change of 11 kJ for each mole of atoms, against a bar of 8 and 27 for predicting no change", "least_change_taken_as_resolved": "11.1 kJ/mol of atoms"}}}, "warnings": "The compound is in the lowest of the ordered structures that were tried, which isn't always the one that is known, and it may form only when hot or under pressure. Most measured compounds of Cu, Ni, Fe and Co give out more heat than is calculated, so a positive heat needn't mean that one doesn't form. The rivals are the elements and a list of binary compounds, calculated in the same way, with no solid solutions or ternary compounds. Phonons aren't tested.", "volume_change_on_forming_from_the_solid_elements_percent": -2.8, "heat_of_formation_kJ_per_mole_of_atoms": -12.96, "energy_above_its_rivals_kJ_per_mole_of_atoms": 5.67, "rivals_lowest_mixture_by_shares_of_the_atoms": {"Bi": 0.091, "Au4Al": 0.909}, "largest_move_of_an_atom_on_relaxing_angstrom": 0.8, "largest_strain_of_the_cells_shape_percent": 7.6, "passes_the_test_of_stability": false, "test_of_stability": "On relaxing, no atom moves by over 0.6 Å and the cell's shape strains by at most 12%. The crystal also lies at most 5 kJ for each mole of atoms above its rivals, or, if the compound without additives already lies above its own rivals, at most 5 kJ more than that.", "volume_cubic_angstrom_per_atom": 18.467, "density_g_per_cm3": 15.03, "structure_before_relaxing": {"cell_angstrom": [[4.022, 2.3221, 14.6633], [-4.022, 2.3221, 14.6633], [0.0, -4.6442, 14.6633]], "symbols": ["Al", "Bi", "Al", "Al", "Al", "Al", "Al", "Al", "Al", "Bi", "Bi", "Bi", "Au", "Au", "Au", "Au", "Au", "Au", "Au", "Au", "Au", "Au", "Au", "Au", "Au", "Au", "Au", "Au", "Au", "Au", "Au", "Au", "Au", "Au", "Au", "Au", "Au", "Au", "Au", "Au", "Au", "Au", "Au", "Au"], "fractional_positions": [[0.5, 0.5, 0.5], [0.0, 0.0, 0.0], [0.65627, 0.65627, 0.65627], [0.84373, 0.84373, 0.84373], [0.34373, 0.34373, 0.34373], [0.15627, 0.15627, 0.15627], [0.25, 0.56627, 0.93373], [0.93373, 0.25, 0.56627], [0.56627, 0.93373, 0.25], [0.75, 0.43373, 0.06627], [0.06627, 0.75, 0.43373], [0.43373, 0.06627, 0.75], [0.71751, 0.71751, 0.71751], [0.78249, 0.78249, 0.78249], [0.28249, 0.28249, 0.28249], [0.21751, 0.21751, 0.21751], [0.43714, 0.43714, 0.43714], [0.06286, 0.06286, 0.06286], [0.56286, 0.56286, 0.56286], [0.93714, 0.93714, 0.93714], [0.50379, 0.14893, 0.79609], [0.79609, 0.5038, 0.14893], [0.14893, 0.79609, 0.50379], [0.9962, 0.70391, 0.35107], [0.35107, 0.99621, 0.70391], [0.70391, 0.35107, 0.9962], [0.4962, 0.85107, 0.20391], [0.20391, 0.49621, 0.85107], [0.85107, 0.20391, 0.49621], [0.00379, 0.29609, 0.64893], [0.64893, 0.00379, 0.29609], [0.29609, 0.64893, 0.00379], [0.85277, 0.1151, 0.37499], [0.37499, 0.85277, 0.1151], [0.1151, 0.37499, 0.85277], [0.64723, 0.12501, 0.3849], [0.3849, 0.64723, 0.12501], [0.12501, 0.3849, 0.64723], [0.14723, 0.8849, 0.62501], [0.62501, 0.14723, 0.8849], [0.8849, 0.62501, 0.14723], [0.35277, 0.87499, 0.6151], [0.6151, 0.35277, 0.87499], [0.87499, 0.6151, 0.35277]]}, "structure_after_relaxing": {"cell_angstrom": [[3.8638, 2.2308, 15.7123], [-3.8638, 2.2308, 15.7123], [0.0, -4.4615, 15.7123]], "symbols": ["Al", "Bi", "Al", "Al", "Al", "Al", "Al", "Al", "Al", "Bi", "Bi", "Bi", "Au", "Au", "Au", "Au", "Au", "Au", "Au", "Au", "Au", "Au", "Au", "Au", "Au", "Au", "Au", "Au", "Au", "Au", "Au", "Au", "Au", "Au", "Au", "Au", "Au", "Au", "Au", "Au", "Au", "Au", "Au", "Au"], "fractional_positions": [[0.50769, 0.50769, 0.50769], [0.00767, 0.00767, 0.00767], [0.64878, 0.64878, 0.64878], [0.84772, 0.84772, 0.84772], [0.3608, 0.3608, 0.3608], [0.16045, 0.16045, 0.16045], [0.24951, 0.56336, 0.92888], [0.92888, 0.24951, 0.56336], [0.56336, 0.92888, 0.24951], [0.71182, 0.47581, 0.062], [0.062, 0.71182, 0.47581], [0.47581, 0.062, 0.71182], [0.70326, 0.70326, 0.70326], [0.79252, 0.79252, 0.79252], [0.27433, 0.27433, 0.27433], [0.21586, 0.21586, 0.21586], [0.45165, 0.45165, 0.45165], [0.07732, 0.07732, 0.07732], [0.56352, 0.56352, 0.56352], [0.93463, 0.93463, 0.93463], [0.50836, 0.15892, 0.80338], [0.80338, 0.50836, 0.15892], [0.15892, 0.80338, 0.50836], [1.01561, 0.61414, 0.38386], [0.38386, 1.01561, 0.61414], [0.61414, 0.38386, 1.01561], [0.50616, 0.85588, 0.20072], [0.20072, 0.50616, 0.85588], [0.85588, 0.20072, 0.50616], [0.01182, 0.2586, 0.64288], [0.64288, 0.01182, 0.2586], [0.2586, 0.64288, 0.01182], [0.86229, 0.12623, 0.38469], [0.38469, 0.86229, 0.12623], [0.12623, 0.38469, 0.86229], [0.70769, 0.08617, 0.33924], [0.33924, 0.70769, 0.08617], [0.08617, 0.33924, 0.70769], [0.1468, 0.88725, 0.62976], [0.62976, 0.1468, 0.88725], [0.88725, 0.62976, 0.1468], [0.35511, 0.86646, 0.61041], [0.61041, 0.35511, 0.86646], [0.86646, 0.61041, 0.35511]]}, "unchecked_band_gap_on_the_k_mesh_eV_negative_for_an_overlap": {"r²SCAN": -0.26, "HSE06 (r²SCAN's plus their difference on a coarser mesh)": -0.32}, "additives_sites": "One ordered arrangement, the lowest that the learned potential PET-MAD found on relaxing candidates. It also gave the starting volume.", "unused_percentage": "Where the design's additive is \"none\", nothing is added, and the percentage beside it has no effect.", "run_times": ["search of arrangements with the learned potential PET-MAD (44 atoms): 159 s on 16 vCPUs (AMD EPYC).", "r²SCAN relaxation of the cell, 2 runs (44 atoms): 890 to 3,963 s each on 16 vCPUs (AMD EPYC, Intel Xeon).", "r²SCAN bands in the DFT code, 2 runs (44 atoms): 73 to 125 s each on 16 vCPUs (AMD EPYC, Intel Xeon).", "HSE06 bands in the DFT code (44 atoms): 334 s on 60 vCPUs (AMD EPYC)."]}